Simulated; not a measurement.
{"formula": "Sc2MgNi3", "space_group": "P4/mmm", "property": "optical response and colour of a metal", "method": {"name": "r²SCAN", "program": "dft", "known_error": "In our tests on 21 metals, its reflectance near 633 nm missed the measured one by 4 percentage points in the median, but by 19 to 28 in copper, TiN and AuAl₂, and in an earlier test by 38 in VN."}, "notes": ["The spectrum is that of independent particles, without local fields or spin–orbit coupling. The free electrons' damping isn't calculated, but taken as 0.1 eV. The transitions between bands are smeared by 0.1 eV, and their lifetimes, which would smooth peaks and dips, are left out.", "A reflectance is a flat surface's at normal incidence, and the colour is that of its mirror reflection in daylight. They and ε are means over polarisations. The film is free-standing and has that mean ε, and the sunlight is AM1.5G. The sphere is far smaller than the wavelength, and a value for a range is a mean over photon energy. The dip is the lowest clear local minimum from 390 to 750 nm, and its place is only rough.", "The lowest plasmon is taken as the first energy at which ε₁ rises through zero with an ε₂ under 2, or under 5 if that zero is sharp. The strongest peak of energy loss can lie far higher. Over 8 eV ε₁ often grazes zero, so the plasmon can be many eV wide, and another zero could have counted. Its energy hasn't been tested against measurement."], "structure": {"cell": {"a": 3.125, "c": 9.232}, "sites": [["Sc", "2g", 0, 0, 0.3283], ["Mg", "1a", 0, 0, 0], ["Ni", "1d", 0.5, 0.5, 0.5], ["Ni", "2h", 0.5, 0.5, 0.165]], "relaxed_in": "r²SCAN", "starting_structure": "a calculated one from the Alexandria database"}, "values": {"unscreened_plasma_energy_of_free_electrons_eV": 5.77, "least_unscreened_plasma_energy_over_polarisations_eV": 5.52, "polarisation_of_plasmon_and_onset": "along c", "lowest_plasmon_eV": 13.31, "interband_onset_eV": null, "reflectance_percent": {"450 nm": 39, "550 nm": 40, "633 nm": 48, "650 nm": 50}, "permittivity_at_633_nm": {"ε1": -2.6, "ε2": 8.9}, "dip_in_reflectance": {"wavelength_nm": 480, "reflectance_percent": 37}, "interband_ε2": {"0.5 eV": 50, "0.75 eV": 23, "1 eV": 16, "1.25 eV": 15, "1.5 eV": 11, "2 eV": 8.5, "3 eV": 15, "5 eV": 9.1}, "plasmonic_quality_−ε1/ε2_at_633_nm": 0.29, "colour_CIELAB": {"L*": 70, "a*": 6, "b*": 2, "C*": 6}, "sunlight_absorbed_by_an_opaque_piece_percent": 39, "daylight_through_a_10_nm_film_percent": 43, "width_of_hyperbolic_range_eV": 0.0, "absorption_of_a_small_sphere_in_water_um2_per_um3": {"400 to 700 nm": 21, "700 to 1350 nm": 7.2}, "mean_interband_ε2_from_800_to_2500_nm": 20}, "ground_state": {"method": "r²SCAN", "program": "dft", "energy_above_hull_meV_per_atom": 52, "magnetic_order": "none"}, "notes_on_the_results": {"notes": ["The free electrons' plasma energy is 5.77 eV (5.5 across c and 6.3 along c). The plasmon is given for light polarised along c, where the crystal conducts best. That polarisation's ε₁ first rises through zero at 2.46 eV, but with an ε₂ of 8.1 that is too damped to count as a plasmon. The lowest zero that is sharp, or has little loss, is the plasmon at 13.31 eV.", "Up to 8 eV, the mean ε₂ of the transitions between bands has a local peak of 15 at 3.0 eV. For light polarised along c, the ε₂ of the transitions between bands is already over 1 at 0.3 eV, the lowest energy that is looked at, so no onset is given. A clear window, in which it stays under 1 just above the plasmon, is looked for only where the plasmon lies under 5 eV.", "At 633 nm, depending on the polarisation, it reflects 46% across c and 52% along c, a contrast of 6 points.", "Between 0.5 and 5 eV, a small sphere of it in water absorbs with its most prominent peak at 1.97 eV, where its cross-section for each volume is 23 μm² per μm³ and ε is −3.8 + 9.0i for the polarisation that absorbs most. By 5 eV that cross-section has risen further, to 58. The sphere's plasmon needs ε₁ near −3.5 and a small ε₂.", "From 3.04 eV to 3.67 eV, ε₁ is negative for one polarisation and positive for another, and that is the widest of several such stretches. But to count as hyperbolic it has to be larger in size than ε₂ in both, and no such range is 0.05 eV wide. Within that stretch it comes nearest at 3.15 eV, where ε is −1.0 + 13i across c and 1.0 + 13i along c."]}, "run_times": {"this_property": ["r²SCAN single point with independent-particle optics (6 atoms, 726 k-points, 363-point k-mesh for the optics, 100 bands, k·p interpolation between the k-points): 56 s on 4 vCPUs (AMD EPYC)."]}}